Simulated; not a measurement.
{"formula": "BaAg4S3", "space_group": "Cmcm", "property": "refractive index and optical absorption", "method": {"name": "r²SCAN by independent particles, moved to HSE06's gap, without excitons, local fields, phonons or spin–orbit coupling", "program": "dft", "known_error": "In our tests on 54 crystals with direct gaps over 1.2 eV, it missed the refractive index measured below the gap by 3% on average, while Abbe numbers were about a quarter too high, and absorption near the edge was often only half the measured."}, "notes": ["The onsets share the error of HSE06's gap. In our tests on 80 compounds of Cu or Ag, HSE06 missed the measured gap by 0.35 eV on average, and was usually too narrow.", "The remaining notes are on the crystal's structure and ground state.", "r²SCAN puts Cu's and Ag's filled d levels too high, so such a compound's gap is typically 0.6 to 1.1 eV too narrow, and can close."], "caution": "Some of these results are doubtful; see the notes after them.", "structure": {"cell": {"a": 4.302, "b": 14.518, "c": 11.358}, "sites": [["Ag", "8f", 0, 0.0036, 0.128], ["Ag", "8f", 0, 0.3897, 0.5222], ["Ba", "4c", 0, 0.2553, 0.25], ["S", "4c", 0, 0.5825, 0.25], ["S", "8f", 0, 0.1606, 0.5687]], "relaxed_in": "r²SCAN", "starting_structure": "a guess, made by putting other elements into another crystal's structure, and relaxing or resizing it with learned potentials"}, "values": {"refractive_index_at_long_wavelengths": 2.77, "electronic_permittivity": 7.67, "refractive_index_at_589_nm": 2.95, "refractive_index_at_589_nm_by_polarisation": {"along a": 2.89, "along b": 3.12, "along c": 2.84}, "birefringence_at_long_wavelengths": 0.139, "birefringence_at_589_nm": 0.273, "abbe_number": null, "onset_of_direct_absorption_at_1_per_μm_eV": 1.15, "onset_above_band_gap_eV": 0.05, "onset_of_direct_absorption_at_10_per_μm_eV": 2.6, "direct_absorption_at_589_nm_per_μm": 6.1, "efficiency_of_an_ideal_solar_cell_0.5_μm_thick_by_direct_absorption_percent": 30.3}, "ground_state": {"method": "r²SCAN", "program": "dft", "energy_above_hull_meV_per_atom": 33, "magnetic_order": "none"}, "notes_on_the_results": {"notes": ["Every transition is moved up by 0.48 eV, which makes the least direct gap 1.10 eV, as in HSE06. That is also its band gap.", "The transition across r²SCAN's least direct gap, at Γ, is allowed: its Kane energy 2|p|²/m is 1.04 eV, as a mean over polarisations (3.1 along a, 0.00 along b and 0.00 along c).", "Some polarisation reaches 1 per μm at 1.10 eV, and at 1.81 eV all of them do, a spread of 0.70 eV. By axis, it is first reached at 1.10 eV along a, 1.81 eV along b and 1.38 eV along c.", "Up to 8 eV, the mean ε₂, smoothed by 0.1 eV, has peaks of 6.2 at 3.5 eV and 8.5 at 4.9 eV.", "Light of 589 nm lies above the direct gap, so the index there is the real part of a complex one, which we haven't tested and which can change fast with the wavelength. The mean index rises by 0.2368 from 656 to 486 nm, for an Abbe number of 8.2, which doesn't count, since the crystal absorbs at or near those wavelengths.", "Sunlight (AM1.5G) offers 44.2 mA/cm² above the band gap of 1.10 eV, of which a film 500 nm thick on a mirror, with no reflection at its front, absorbs 40.9. With only the radiative loss of a perfect absorber with that gap, a film's efficiency would be 30.3%."]}, "run_times": {"this_property": ["HSE06 single point with band energies (16 atoms, 81 k-points, bands at 3 k-points): 45 s on 32 vCPUs (AMD EPYC).", "HSE06 single point (16 atoms, 81 k-points): 89 s on 32 vCPUs (AMD EPYC).", "r²SCAN single point with independent-particle optics, 2 runs (16 atoms, 96 k-points): 34 s (1 k-point for the optics, 34 empty bands) and 14 min (77 empty bands, k·p interpolation between the k-points) on 4 vCPUs (AMD EPYC).", "Together these used 2.1 vCPU-hours."]}}